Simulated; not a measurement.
{"formula": "CoSe2", "space_group": "Pa-3", "property": "sound speeds, the Debye temperature, and rough estimates of the thermal conductivity", "method": {"name": "Christoffel's equation for sound, starting from the crystal as relaxed in OFR2", "program": "VASP 6.6.1", "run_in": "OFR2", "by_quantity": ["Debye temperature, longitudinal speed of sound, transverse speed of sound: OFR2, from the elastic constants"], "in_general": "The elastic constants, from strained cells in the ground state's own method, give the speeds and the Debye temperature. Cahill's model gives the conductivity of a glass, and Slack's formula a rough one for the crystal, with no scattering calculated and the anharmonicity guessed from Poisson's ratio. In our test on 51 measured crystals, with r²SCAN's elastic constants, Slack's was typically off by a factor of 2.6, either way. The ground state's own program gives the stresses. Our own scripts fit the elastic constants to them, and apply the published formulas.", "caveats": ["The ground state's runs didn't search the filling of the open d or f shell, so a state of lower energy, perhaps with a gap, may have been missed."]}, "structure": {"cell": {"a": 5.803}, "sites": [["Co", "4a", 0, 0, 0], ["Se", "8c", 0.3762, 0.3762, 0.3762]], "relaxed_in": "OFR2", "starting_structure": "a measured one from the Crystallography Open Database"}, "values": {"longitudinal_sound_speed_of_a_polycrystal_in_km/s": 5.19, "shear_sound_speed_of_a_polycrystal_in_km/s": 3.01, "Debye_mean_of_the_sound_speeds_in_km/s": 3.34, "highest_sound_speed_in_any_direction_in_km/s": 5.29, "lowest_sound_speed_in_any_direction_in_km/s": 2.93, "acoustic_impedance_of_a_polycrystal_in_MRayl": 38.3, "Debye_temperature_from_the_elastic_constants_in_K": 392, "least_lattice_thermal_conductivity_at_300_K_by_Cahill's_model_in_W/(m_K)": 0.87, "lattice_thermal_conductivity_at_300_K_by_Slack's_formula_in_W/(m_K)": null}, "notes_on_the_results": {"notes": ["Sound, from the elastic constants by VASP's OFR2: in a polycrystal 5.19 km/s lengthwise and 3.01 in shear, from a bulk modulus of 110 GPa, a shear modulus of 66.9 GPa and a density of 7.37 g/cm³. Its acoustic impedance is 38.3 MRayl.", "The three waves' speeds in km/s are 5.29, 2.93 and 2.93 along a. Over all directions they range from 2.93 to 5.29.", "Debye temperature: 392 K, from a mean speed of 3.34 km/s, which is over the single crystal's directions and weights the slowest waves most.", "Cahill's model gives 0.87 W/(m K) at 300 K for the conductivity that its lattice would have as a glass, which is roughly the least that it could have.", "In OFR2 it is a metal, whose electrons carry and scatter heat, so Slack's estimate is left out."]}, "run_times": {"this_calculation": ["The learned potential PET-OMat, finite-difference Hessian to precondition DFT's relaxation, 3 runs (12 atoms): 10 to 13 s each on 4 vCPUs (Intel Xeon), summing to 35 s.", "VASP, OFR2 relaxation in a fixed cell for the elastic constants, 3 runs (12 atoms, 10×10×10 k-mesh, spin-polarised): from 7.3 min (2 steps) to 58 min (3 steps) on 32 vCPUs, summing to 98 min.", "Together these used 52 vCPU-hours."]}}